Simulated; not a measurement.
{"conductor": "W (bcc)", "grain_boundary": "asymmetric 35.4° boundary (1 -4 1)/(-11 -4 5) (Σ27)", "guest": "O", "series": ["One O atom in each repeat of the asymmetric 35.4° boundary (1 -4 1)/(-11 -4 5) (Σ27) of W (bcc)"], "method_of_the_energies": "Plane-wave PAW DFT in our DFT code, at 0 K, without vibrations or spin–orbit coupling. The periodic cell has 244 atoms, and two boundaries about 15 Å apart, which an inversion makes alike. r²SCAN relaxed its atoms (to 0.015 eV/Å, on a coarser mesh, and without the program's test for saddles) and its third vector. The energies are single points on a mesh of 16 k-points in the whole zone, in a single layer along the normal, with a Gaussian smearing of 0.15 eV extrapolated to none, and with the search for lower electronic states on. Those in PBEsol and RPBE are on r²SCAN's structures, scaled evenly to each method's own bulk volume. The plane waves fade out smoothly around 540 eV in r²SCAN, 510 eV in PBEsol and 510 eV in RPBE. The segregation energy is the cost of moving the guest to the boundary from the perfect crystal, so a negative one favours the boundary. In the perfect crystal the guest has the lowest of 4 forms that r²SCAN relaxed, in holes that a learned potential proposed or in an atom's place. That cell is fixed, and has 144 sites and 64 k-points. Any of the host's atoms that are gained or lost count at the bulk's energy. The clean boundary has the same cutoffs and k-points.", "method_of_the_resistance": "Landauer transmission at zero bias between two semi-infinite perfect crystals, from plane-wave PAW DFT in our DFT code, in r²SCAN, PBEsol and LAK (the meta-GGA of Lebeda, Aschebrock and Kümmel), all on one structure. The junction's potential comes from a slab of 365 atoms, with about 15 Å or more of each crystal, k-points that span 38 Å or more, a Gaussian smearing of 0.1 eV and no search for lower electronic states. Each crystal's potential comes from a bulk run of its own. The plane waves fade out smoothly around 540 eV in r²SCAN, 510 eV in PBEsol and 570 eV in LAK. The conductance per area, G, is averaged over the electrons' energies at 300 K, with the atoms at rest, and is summed over 42 inequivalent k-points in r²SCAN, on a fixed mesh of 10×8. With G₁ and G₂ the perfect crystals' ballistic conductances, the specific resistance is 1/G − (1/G₁ + 1/G₂)/2, a formula that takes the arriving electrons' directions to be randomised. 1 fΩ m² is 10⁻¹⁵ Ω m². The junction is one boundary of the periodic cell, cut midway to the next on each side, and not relaxed again. The program's second, refined self-consistent run was left out.", "structure_found_by": "The clean boundary is the lowest that r²SCAN relaxed after a search on learned potentials. The learned potential PET-MAD relaxed one O atom in each of 226 of the boundary's holes, which gave 88 unlike sites that lie within 4 Å of its plane and beside a disturbed atom. This series takes that potential's three lowest, and others spread evenly over its ranks. This one was number 12 from the lowest, and r²SCAN relaxed it, with no annealing. The guests repeat with the cell.", "tests": "For three lone O and C atoms at such boundaries in Ru and Cu, finer meshes at the boundary changed the segregation energy by at most 0.025 eV (2.5%). A finer sum over k-points, with 15 Å of each crystal in place of 11, changed the added resistance by at most 3% of itself. Thicker grains weren't tested with a guest. Without one, grains about 1.7 times as thick changed the resistance by 7% in MoSi2, by 4% in Cu and by under 2% in seven other conductors. On 15 ordered grain boundaries in 11 conductors, 25 Å of each crystal in the slab changed the resistance by at most 0.5%. As a second code, SIESTA with TBtrans repeated 21 of our smaller general boundaries and faults in PBEsol, on the same structures and by the same formula. Of those, 9 had guests, and all were drawn at random. Our DFT code's whole resistance differed from SIESTA's by a median 0.9%, and by at most 19%.", "lab_check": "We found no usable measurement of what a known amount of an impurity adds to a boundary's resistance. On elemental metals' clean boundaries this method missed its lab check, as in earlier studies, since real polycrystals resisted up to several times as much. These energies haven't been compared with measurements.", "geometry": {"chosen": "At random, from the boundaries with unlike planes on the two sides that fit a small periodic cell, are turned by over 15° and lie over 10° from a symmetric one, leaving out those near Σ3 to Σ11. It stands for a general boundary, but isn't a draw from a real film's.", "lower grain": {"plane": "(1 -4 1)", "along_x": "[-1 -1 -3]"}, "upper grain": {"plane": "(-11 -4 5)", "along_x": "[-1 -1 -3]"}, "disorientation_deg": 35.4, "that_smallest_equivalent_rotation's_axis_from_the_boundary's_normal_deg": 18, "sigma": 27, "largest_strain_of_either_grain_in_the_plane_percent": 0.0, "r²SCAN_lattice_constants_A": [3.169, 3.169, 3.169]}, "guests_per_nm2": 0.78, "segregation_energy_eV": {"r²SCAN": -2.55, "PBEsol": -2.42, "RPBE": -2.31}, "resistance": {"r²SCAN": {"specific_resistance_fOhm_m2": 1.43, "conductance_per_fOhm_m2": 0.3856, "perfect_crystal's_ballistic_conductance_per_fOhm_m2": {"lower grain": 0.867, "upper grain": 0.846}, "percent_of_channels_reflected": {"lower grain": 55.5, "upper grain": 54.4}, "percent_that_must_reflect_for_want_of_a_channel_at_the_same_wavevector_of_this_cell": {"lower grain": 6.0, "upper grain": 3.0}, "change_in_the_resistance_on_every_other_k_point_percent": 0.7}, "PBEsol": {"specific_resistance_fOhm_m2": 1.35, "conductance_per_fOhm_m2": 0.4147, "perfect_crystal's_ballistic_conductance_per_fOhm_m2": {"lower grain": 0.948, "upper grain": 0.929}, "percent_of_channels_reflected": {"lower grain": 56.2, "upper grain": 55.4}, "percent_that_must_reflect_for_want_of_a_channel_at_the_same_wavevector_of_this_cell": {"lower grain": 6.0, "upper grain": 4.0}, "change_in_the_resistance_on_every_other_k_point_percent": -1.3}, "LAK": {"specific_resistance_fOhm_m2": 1.6, "conductance_per_fOhm_m2": 0.3412, "perfect_crystal's_ballistic_conductance_per_fOhm_m2": {"lower grain": 0.764, "upper grain": 0.735}, "percent_of_channels_reflected": {"lower grain": 55.3, "upper grain": 53.6}, "percent_that_must_reflect_for_want_of_a_channel_at_the_same_wavevector_of_this_cell": {"lower grain": 7.0, "upper grain": 3.0}, "change_in_the_resistance_on_every_other_k_point_percent": 1.6}, "PBEsol+SOC": {"no_result": "It ran out of memory."}}, "its_range_across_methods_as_percent_of_their_mean": 17.2, "resistivity_that_one_such_boundary_across_a_line_every_10_nm_would_add_uOhm_cm": {"r²SCAN": 14.3, "PBEsol": 13.5, "LAK": 16.0}, "the_clean_boundary": {"r²SCAN_energy_J_m2": 2.85, "specific_resistance_fOhm_m2": {"r²SCAN": 1.45, "PBEsol": 1.36, "LAK": 1.66}}, "added_resistance": {"fOhm_m2": {"r²SCAN": -0.027, "PBEsol": -0.019, "LAK": -0.06}, "as_percent_of_the_clean": {"r²SCAN": -1.9, "PBEsol": -1.4, "LAK": -3.6}, "agreement": "It's within our margin of 1.5% in some of the methods.", "fOhm_m2_on_every_other_k_point": {"r²SCAN": -0.035, "PBEsol": -0.02, "LAK": -0.06}}, "the_boundary": {"about": "In r²SCAN, against the perfect crystal with as many atoms. An atom is disturbed if its dozen or so nearest neighbours lie, as a root mean square, over 0.27 Å from their places on either side. Those counts, the distances and the holes are of the host's atoms alone. A guest's neighbours reach to 1.25 times its shortest bond to another element, allowing for the atoms' sizes.", "guests": [{"height_over_the_boundary's_plane_A": -0.1, "neighbours_A": [["W", 2.06], ["W", 2.12], ["W", 2.13], ["W", 2.16], ["W", 2.2]], "Voronoi_volume_A3": 11.2, "Bader_charge_e": -1.28}], "the_guest_in_the_bulk": {"sort": "an added atom", "neighbours_A": [["W", 1.95], ["W", 1.95], ["W", 1.96], ["W", 1.96]], "Voronoi_volume_A3": 10.2, "Bader_charge_e": -1.31}, "farthest_that_a_host_atom_moved_A": 0.16, "with_the_guests": {"repeat's_area_A2": 127.8, "excess_volume_A3_per_A2": 0.34, "disturbed_atoms_per_nm2": 38.3, "thickness_of_their_layer_A": 7.1, "change_in_pairs_within_3.83_A_per_nm2": {"W–W": -11.0}, "shortest_distances_A": {"W–W": {"here": 2.53, "in_the_bulk": 2.74}}, "roomiest_hole's_distance_to_its_atoms_A": {"here": 2.16, "in_the_bulk": 1.77}}, "clean": {"repeat's_area_A2": 127.8, "excess_volume_A3_per_A2": 0.29, "disturbed_atoms_per_nm2": 37.6, "thickness_of_their_layer_A": 6.4, "change_in_pairs_within_3.83_A_per_nm2": {"W–W": -9.4}, "shortest_distances_A": {"W–W": {"here": 2.55, "in_the_bulk": 2.74}}, "roomiest_hole's_distance_to_its_atoms_A": {"here": 2.11, "in_the_bulk": 1.77}}}, "structure": {"repeat_in_the_plane_A": [[10.5103, 0.0, 0.0], [0.4777, 12.1613, 0.0]], "lower_crystal": {"fills_the_heights_below_A": -0.373, "vectors_A": [[-1.911, -4.0538, 0.0], [5.2552, 0.0, 0.0], [-2.8664, -1.126, 0.7469]], "atoms_A": [["W", 5.494, 6.081, 0.0]]}, "atoms_between_A": [["W", 7.411, 10.143, -0.018], ["W", 2.154, 10.143, -0.016], ["W", 5.494, 6.081, 0.0], ["W", 0.239, 6.081, 0.0], ["W", 8.834, 2.019, 0.016], ["W", 3.577, 2.019, 0.018], ["W", 4.543, 9.014, 0.721], ["W", 9.801, 9.013, 0.727], ["W", 7.883, 4.948, 0.76], ["W", 2.624, 4.947, 0.76], ["W", 0.71, 0.9, 0.768], ["W", 5.966, 0.901, 0.769], ["W", 6.938, 7.886, 1.463], ["W", 1.681, 7.888, 1.467], ["W", 8.831, 11.942, 1.496], ["W", 3.574, 11.941, 1.497], ["W", 5.01, 3.821, 1.511], ["W", 10.266, 3.822, 1.514], ["W", 9.327, 6.748, 2.222], ["W", 4.065, 6.748, 2.223], ["W", 5.963, 10.829, 2.224], ["W", 0.708, 10.829, 2.232], ["W", 2.137, 2.703, 2.268], ["W", 7.393, 2.701, 2.269], ["W", 8.367, 9.701, 2.951], ["W", 3.106, 9.699, 2.956], ["W", 6.444, 5.616, 2.983], ["W", 1.188, 5.616, 2.99], ["W", 4.513, 1.582, 3.017], ["W", 9.768, 1.581, 3.018], ["W", 5.509, 8.561, 3.655], ["W", 10.773, 8.552, 3.686], ["W", 3.568, 4.483, 3.764], ["W", 8.831, 4.483, 3.77], ["W", 6.912, 0.475, 3.776], ["W", 1.653, 0.472, 3.778], ["W", 7.906, 7.403, 4.413], ["W", 2.642, 7.408, 4.422], ["W", 4.509, 11.526, 4.509], ["W", 9.763, 11.519, 4.508], ["W", 5.95, 3.374, 4.516], ["W", 0.696, 3.378, 4.526], ["W", 6.939, 10.403, 5.153], ["W", 1.689, 10.407, 5.169], ["W", 5.028, 6.278, 5.214], ["W", 10.289, 6.283, 5.229], ["W", 3.052, 2.257, 5.288], ["W", 8.307, 2.26, 5.293], ["W", 4.123, 9.189, 5.807], ["W", 9.382, 9.189, 5.815], ["W", 7.424, 5.179, 5.992], ["W", 2.167, 5.189, 5.996], ["W", 0.138, 1.183, 6.038], ["W", 5.4, 1.179, 6.039], ["W", 6.499, 8.127, 6.493], ["W", 1.276, 8.114, 6.628], ["W", 4.524, 4.008, 6.809], ["W", 9.797, 4.021, 6.825], ["W", 10.644, 11.139, 7.372], ["W", 5.385, 11.135, 7.377], ["W", 3.627, 6.993, 7.426], ["W", 8.883, 6.965, 7.453], ["W", 6.866, 2.975, 7.545], ["W", 1.63, 2.969, 7.551], ["W", 7.704, 0.484, 7.563], ["W", 2.411, 0.499, 7.582], ["W", 2.774, 10.079, 7.774], ["W", 8.043, 10.123, 7.779], ["W", 0.779, 5.952, 8.21], ["W", 6.02, 5.9, 8.213], ["O", 7.06, 7.657, 8.479], ["W", 5.302, 8.825, 8.746], ["W", 10.535, 8.836, 8.749], ["W", 10.047, 1.427, 8.942], ["W", 4.788, 1.405, 8.942], ["W", 3.143, 4.548, 8.957], ["W", 8.431, 4.486, 8.991], ["W", 1.422, 11.213, 9.675], ["W", 6.683, 11.225, 9.677], ["W", 2.715, 8.742, 9.957], ["W", 8.007, 8.802, 10.041], ["W", 5.657, 4.147, 10.164], ["W", 0.422, 4.148, 10.177], ["W", 4.258, 6.574, 10.247], ["W", 9.542, 6.589, 10.255], ["W", 7.159, 1.876, 10.291], ["W", 1.903, 1.871, 10.293], ["W", 3.835, 11.69, 10.581], ["W", 9.089, 11.703, 10.581], ["W", 5.168, 9.385, 11.233], ["W", 10.44, 9.396, 11.254], ["W", 1.354, 7.015, 11.34], ["W", 6.605, 7.009, 11.395], ["W", 2.786, 4.717, 11.588], ["W", 8.048, 4.732, 11.591], ["W", 9.484, 2.408, 11.62], ["W", 4.234, 2.401, 11.623], ["W", 0.426, 0.121, 11.997], ["W", 5.68, 0.117, 11.999], ["W", 2.343, 9.929, 12.347], ["W", 7.59, 9.941, 12.377], ["W", 3.726, 7.575, 12.657], ["W", 8.997, 7.579, 12.671], ["W", 5.191, 5.227, 12.798], ["W", 10.451, 5.234, 12.804], ["W", 1.368, 2.912, 12.955], ["W", 6.623, 2.914, 12.955], ["W", 2.814, 0.613, 13.18], ["W", 8.07, 0.619, 13.183], ["W", 4.713, 10.459, 13.573], ["W", 9.974, 10.464, 13.579], ["W", 6.139, 8.099, 13.857], ["W", 0.89, 8.103, 13.861], ["W", 2.317, 5.774, 14.067], ["W", 7.573, 5.772, 14.073], ["W", 3.756, 3.442, 14.228], ["W", 9.014, 3.445, 14.229], ["W", 10.448, 1.137, 14.456], ["W", 5.189, 1.136, 14.46], ["W", 1.854, 10.967, 14.787], ["W", 7.104, 10.966, 14.793], ["W", 3.276, 8.642, 15.102], ["W", 8.531, 8.643, 15.109], ["W", 4.71, 6.311, 15.316], ["W", 9.968, 6.313, 15.32]], "upper_crystal": {"fills_the_heights_above_A": 15.403, "vectors_A": [[-5.2552, 0.0, 0.0], [-0.4777, -12.1613, 0.0], [1.4332, -2.3272, 0.249]], "atoms_A": [["W", 6.143, 3.982, 15.527]]}}, "run_times": ["relaxations of the guest in the boundary's holes, on the learned potential PET-MAD (244 atoms): 1,123 s on 32 vCPUs (AMD EPYC).", "r²SCAN relaxation of the boundary with its guest, in our DFT code (244 atoms): 233 s on 32 vCPUs (AMD EPYC).", "r²SCAN single points of the grains' perfect crystals, in our DFT code, 2 runs (1 atoms): 8 to 42 s each on 16 vCPUs (AMD EPYC).", "r²SCAN relaxation of the clean boundary, in our DFT code (242 atoms): 199 s on 32 vCPUs (AMD EPYC 9755).", "relaxations of the guest in the perfect crystal's holes, on the learned potential PET-MAD (145 atoms): 71 s on 32 vCPUs (AMD EPYC).", "r²SCAN relaxation of the guest in the perfect crystal, in our DFT code, 4 runs (144 to 145 atoms): 389 to 1,197 s each on 16 vCPUs (AMD EPYC, AMD EPYC 9755, Intel Xeon 6975P-C).", "r²SCAN single point of the perfect supercell, in our DFT code (144 atoms): 247 s on 16 vCPUs (Intel Xeon).", "r²SCAN single point of the guest in the perfect crystal, in our DFT code (145 atoms): 95 s on one H100.", "r²SCAN single point of the perfect supercell, in our DFT code (144 atoms): 69 s on one H100.", "PBEsol relaxation of the bulk, in our DFT code (1 atoms): 9 s on one H200.", "PBEsol single point of the guest in the perfect crystal, in our DFT code (145 atoms): 57 s on one H100.", "PBEsol single point of the perfect supercell, in our DFT code (144 atoms): 40 s on one H100.", "RPBE relaxation of the bulk, in our DFT code (1 atoms): 7 s on one H200.", "RPBE single point of the guest in the perfect crystal, in our DFT code (145 atoms): 58 s on one H100.", "RPBE single point of the perfect supercell, in our DFT code (144 atoms): 38 s on one H100.", "r²SCAN single point of the bicrystal with its guests, in our DFT code (244 atoms): 110 s on one H100.", "PBEsol single point of the bicrystal with its guests, in our DFT code (244 atoms): 83 s on one H100.", "PBEsol single points of the grains' perfect crystals, in our DFT code (1 atoms): 43 s on 16 vCPUs (Intel Xeon).", "RPBE single point of the bicrystal with its guests, in our DFT code (244 atoms): 50 s on one H100.", "RPBE single points of the grains' perfect crystals, in our DFT code (1 atoms): 60 s on 16 vCPUs (AMD EPYC).", "r²SCAN single point of the bicrystal, in our DFT code (242 atoms): 110 s on one H100.", "PBEsol single point of the bicrystal, in our DFT code (242 atoms): 1,644 s on 32 vCPUs (AMD EPYC).", "RPBE single point of the bicrystal, in our DFT code (242 atoms): 2,799 s on 32 vCPUs (Intel Xeon).", "r²SCAN transmission in our DFT code, 2 runs (364 to 365 atoms): 568 to 607 s each on one H100.", "PBEsol transmission in our DFT code, 2 runs (364 to 365 atoms): 334 to 368 s each on one H100.", "LAK transmission in our DFT code, 2 runs (364 to 365 atoms): 664 to 682 s each on one H100.", "transmission in our DFT code, with no result as it ran out of memory, 4 runs: 120 to 417 s each on one H100.", "PBEsol+SOC transmission in our DFT code, in which at least one calculation stopped for want of memory, 4 runs: 545 to 897 s each on 32 vCPUs (AMD EPYC, Intel Xeon).", "r²SCAN relaxation of the boundary with its guests taken out again, in our DFT code (242 atoms): 278 s on 32 vCPUs (Intel Xeon)."]}